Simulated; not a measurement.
{"formula": "Ca2ZnAs2", "space_group": "Cmc2_1", "property": "Bader charges", "method": {"name": "r²SCAN, with Bader's analysis of the density", "program": "our DFT code", "known_error": "In our tests on over 100 crystals, our DFT code's and VASP's mean charges of an element differed by 0.01 e in the median, and by about 0.3 e at most, in perchlorates, where our DFT code's match a calculation with all the electrons."}, "notes": ["Sites are numbered by element in the order of the structure's list, and are given only where an element's atoms differ by 0.05 e or more.", "A Bader charge is not an oxidation state: in a salt it's usually smaller, and in an alloy it also counts how the atoms share the space.", "Our own script averages the atoms' charges, and gives any maximum of the density on a bond between two like atoms of a non-metal or metalloid to those atoms.", "The remaining notes are on the crystal's structure and ground state.", "The gap in r²SCAN is typically 20 to 30% too narrow, by our tests."], "caution": "The crystal's structure or ground state is in some doubt; see the notes after the results.", "values": {"mean_charges_e": {"Ca": 1.43, "Zn": 0.35, "As": -1.6}, "charges_of_unlike_sites_e": {"As1": -1.56, "As2": -1.64}, "mean_basin_volumes_Å3": {"Ca": 14.5, "Zn": 16.3, "As": 36.6}}, "structure": {"cell": {"a": 4.188, "b": 15.888, "c": 7.13}, "sites": [["Ca", "4a", 0, 0.0303, 0], ["Ca", "4a", 0, 0.2037, 0.3334], ["Zn", "4a", 0, 0.4063, 0.1542], ["As", "4a", 0, 0.1706, 0.7426], ["As", "4a", 0, 0.4361, 0.7914]], "relaxed_in": "r²SCAN", "starting_structure": "a calculated one, made by putting other elements into a structure from the Materials Project or the Crystallography Open Database and relaxing it with the learned potential PET-OMat"}, "ground_state": {"method": "r²SCAN", "program": "our DFT code", "energy_above_hull_meV_per_atom": 0, "magnetic_order": "none"}, "notes_on_the_results": {"notes": ["The remaining notes are on the crystal's structure and ground state.", "Only estimates put some other structures of this formula higher, so one may still be lower. They rest partly on a stored DFT result in ABINIT's r²SCAN, shifted by a fit to the scale of our DFT code's r²SCAN, and partly on a structure that a learned potential relaxed, and DFT didn't."]}, "run_times": {"this_property": ["Our DFT code, r²SCAN single point with Bader charges (10 atoms, 162 k-points): 28 s on 4 vCPUs (AMD EPYC)."]}}